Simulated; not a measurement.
{"formula": "Rb2Ga2Sb2O7", "space_group": "P-3m1", "property": "orbital make-up of the electronic states", "method": {"name": "r²SCAN, with Löwdin's projections of the states", "program": "our DFT code", "known_error": "In our tests on 61 crystals, our DFT code and VASP agreed within 0.05 eV on a centre and 1 point on a share nine times in ten, but another choice of orbitals often changes a share by 10 to 60% of itself, and typically moves a centre by 0.1 eV, or by 0.3 for an early metal's d and 0.7 for a metal's p."}, "notes": ["Our DFT code projects the states on free atoms' orbitals, made orthogonal by Löwdin's method, and our own script averages over energy, so counts and shares are approximate.", "A shell's centre is the mean energy of the middle 80% of its filled states, over all its element's atoms, and its marks are the means around their 10% and 90% points. Its count includes its share of the bonds, so a formally empty shell has one too.", "What a shell has below the lowest energy that is counted, as in the 2s bands of N, O and F, is left out, so its count can be short.", "Energies are from the valence-band top, and states are counted down to −12 eV, or −17 for Rb 4p, Ga 4s and Sb 5s. A shell may have gaps between its marks, so its centre is a mean and needn't be a level. Weight in a distant band can pull a mark far out, and the centre too.", "The shares of the highest filled and the lowest empty state are means over any states that are degenerate with them. Those within 0.3 eV can differ, since a flatter band nearby can outweigh that state.", "The rest of the states lies in shells that aren't named, such as most elements' outer s, or in no orbital, as between the atoms. Most metals' empty p shells aren't projected on, so their neighbours' counts and shares take in part of that weight.", "These states are calculated without spin–orbit coupling, which would split Rb 4p and Sb 5p.", "The remaining notes are on the crystal's structure and ground state.", "The gap in r²SCAN is typically 20 to 30% too narrow, by our tests."], "structure": {"cell": {"a": 5.776, "c": 8.576}, "sites": [["Rb", "2d", "1/3", "2/3", 0.4073], ["Ga", "2c", 0, 0, 0.2081], ["Sb", "2d", "1/3", "2/3", 0.8403], ["O", "1a", 0, 0, 0], ["O", "6i", 0.1718, 0.8282, 0.7121]], "relaxed_in": "r²SCAN", "starting_structure": "a calculated one, made by putting other elements into a structure from the Materials Project or the Crystallography Open Database and relaxing it with the learned potential PET-OMat"}, "values": {"filled_shells": {"Rb 4p": {"electrons_per_atom": 6.0, "centre_eV": -8.98, "lower_mark_eV": -9.2, "upper_mark_eV": -8.7}, "Ga 4s": {"electrons_per_atom": 0.5, "centre_eV": -5.47, "lower_mark_eV": -7.7, "upper_mark_eV": -4.0}, "Ga 4p": {"electrons_per_atom": 0.8, "centre_eV": -3.09, "lower_mark_eV": -5.4, "upper_mark_eV": -1.6}, "Sb 5s": {"electrons_per_atom": 1.4, "centre_eV": -5.68, "lower_mark_eV": -7.9, "upper_mark_eV": -0.2}, "Sb 5p": {"electrons_per_atom": 1.6, "centre_eV": -2.65, "lower_mark_eV": -4.4, "upper_mark_eV": -0.2}, "O 2p": {"electrons_per_atom": 5.0, "centre_eV": -1.97, "lower_mark_eV": -5.0, "upper_mark_eV": -0.4}}, "shares_within_0.3_eV_of_the_valence_band_top_percent": {"O 2p": 69, "Sb 5p": 14, "Sb 5s": 13, "the rest": 4}, "shares_within_0.3_eV_of_the_conduction_band_bottom_percent": {"Sb 5p": 57, "O 2p": 21, "Ga 4s": 4, "Ga 4p": 1, "the rest": 17}, "shares_of_the_highest_filled_state_percent": {"O 2p": 60, "Sb 5s": 21, "Sb 5p": 15, "Ga 4p": 1, "the rest": 3}, "shares_of_the_lowest_empty_state_percent": {"Sb 5p": 60, "O 2p": 19, "Ga 4s": 4, "the rest": 17}}, "ground_state": {"method": "r²SCAN", "program": "our DFT code", "energy_above_hull_meV_per_atom": 0, "magnetic_order": "none"}, "notes_on_the_results": {"notes": ["The highest energy at which Rb 4p holds most of the states is −8.65 eV, and the next band begins 0.40 eV above that."]}, "run_times": {"this_property": ["Our DFT code, r²SCAN single point with density of states (13 atoms, 75 k-points, 847-point k-mesh for the density of states): 15 s on 16 vCPUs (Intel Xeon)."]}}